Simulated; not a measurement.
{"formula": "HgCd3S4", "space_group": "P-43m", "property": "point defect", "of": {"defect": "N on S's site"}, "method": {"name": "HSE06 supercell at one k-point, with the atoms held where r²SCAN+rVV10 left them after a search in PBEsol, and corrected for its size", "program": "VASP 6.6.1, with our DFT code for the band gap and the permittivities, and pydefect 0.10.1 for the correction", "known_error": "Only two deep acceptors' levels were checked, which were 0.06 and 0.13 eV deeper than measured."}, "notes": ["Charges from +3 to −1 were calculated, in a supercell of 48 atoms whose images lie 10.2 Å apart. There, at one mean-value k-point, away from Γ, VASP relaxed 20 defect structures with PBEsol, and then, with r²SCAN+rVV10, the best at each charge that the defect held. A relaxation stops, often at its first step in the second functional, once it is predicted to gain under 4 meV more in the first or 8 meV in the second, and that gain is counted. One that runs out of steps may have up to 50 meV left. The size correction (after Kumagai and Oba) uses a static permittivity of 11.4.", "VASP then ran HSE06 on six of the defect's structures and on the perfect cell, with the atoms held. Those are the states that were stable in r²SCAN or might become so, and the hybrid hasn't tested any other charge. The valence-band top is the perfect cell's highest level, moved by r²SCAN's step from its k-point to the true top, and the gap of 1.7 eV is HSE06's by our DFT code. These values leave out spin–orbit coupling, which hardly changes the ground state's gap.", "Each charge's spin was chosen at a k-point that splits degenerate levels, and in PBEsol unless another came close there, so a higher one may be the true one. Only the nearest neighbours are listed, so longer bonds may be left out.", "The remaining notes are on the crystal's structure and ground state.", "Without spin–orbit coupling, a narrow gap in r²SCAN+rVV10 of a compound of Sb, Te, Hg or Tl can be too wide as well as too narrow."], "caution": "Some of these results are doubtful; see the notes after them.", "values": {"host_band_gap_eV": 1.66, "stable_charges": [3, 2, -1], "further_charges_may_be_stable": true, "transition_levels": [{"charges": "+3/+2", "above_valence_band_eV": 0.23, "below_conduction_band_eV": 1.44}, {"charges": "+2/-1", "above_valence_band_eV": 0.61, "below_conduction_band_eV": 1.05}]}, "structure": {"cell": {"a": 5.861}, "sites": [["Hg", "1a", 0, 0, 0], ["Cd", "3c", 0, 0.5, 0.5], ["S", "4e", 0.2518, 0.2518, 0.2518]], "relaxed_in": "r²SCAN+rVV10", "starting_structure": "a calculated one from the Alexandria database"}, "ground_state": {"method": "r²SCAN+rVV10", "program": "our DFT code", "energy_above_hull_meV_per_atom": 15, "magnetic_order": "none"}, "notes_on_the_results": {"notes": ["As the Fermi level rises through the gap, the defect's charge goes from +3 to +2, then −1. (+3/+2) lies 0.23 eV above the valence-band top and 1.44 eV below the conduction-band bottom. (+2/−1) lies 0.61 eV above the valence-band top and 1.05 eV below the conduction-band bottom. It takes more than one electron at once (negative U), and there the charge +1 lies 0.05 eV higher and 0 lies 0.25 eV higher.", "Counting from the valence-band top, the study from r²SCAN+rVV10's energies, in the same gap, has (+3/+2) at 0.15 eV; (+2/−1) at 0.42 eV.", "At a charge of −1, it has 1 Hg at 2.17 Å and 3 Cd at 2.17 Å, where S had 3 Cd at 2.53 Å and 1 Hg at 2.56 Å. At a charge of +2, with one unpaired electron and 78% of the atoms' spin on one N, it has 1 S at 1.67 Å and 2 Cd at 2.26 Å, where S had 3 Cd at 2.53 Å and 1 Hg at 2.56 Å (of which 1 Hg is now 4.49 Å away and 1 Cd is now 3.03 Å away), and lies 1.3 Å off the site, and one S atom has moved 1.5 Å towards the defect's site. At a charge of +3, with two unpaired electrons and 86% of the atoms' spin on one N and one S, it has 1 S at 1.57 Å and 2 Cd at 2.37 Å, where S had 3 Cd at 2.53 Å and 1 Hg at 2.56 Å (of which 1 Hg is now 4.26 Å away and 1 Cd is now 3.29 Å away), and lies 1.1 Å off the site, and one S atom has moved 1.8 Å towards the defect's site.", "At a charge of +3, HSE06 leaves a force of 0.8 eV/Å, net of any in the perfect cell, on an atom, so that state might gain up to some tenths of an eV by relaxing.", "That near the valence-band top, and at so high a charge, (+3/+2) may not lie in the gap at all, given the error of the correction for the cell's size."]}, "run_times": {"this_property": ["Our DFT code, r²SCAN single point, 2 runs (8 atoms): 5 s (54 k-points) and 10 s (256 k-points) on 4 vCPUs (AMD EPYC).", "Our DFT code, r²SCAN single point with band energies, 3 runs (8 atoms): from 6 s (5×5×5 k-mesh, bands at 4 k-points) to 8 s (54 k-points, bands at 19 k-points) on 4 vCPUs (AMD EPYC), summing to 21 s.", "Our DFT code, HSE06 single point (8 atoms, 5×5×5 k-mesh): 24 s on 16 vCPUs (AMD EPYC).", "Our DFT code, r²SCAN DFPT Γ-point phonons, permittivity and Born charges with their ground state (8 atoms, 108 k-points, 500-point k-mesh for the density and further k-points of its own for the field's response): 48 s on 16 vCPUs (AMD EPYC).", "pydefect, finite-size charge corrections, 31 runs: 2 to 3 s each on 4 vCPUs, summing to 70 s.", "Its runs, timed or not, include those on the perfect crystal, and the semilocal search for the defect's structures."]}}